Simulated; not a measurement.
{"formula": "Y4N2S3", "space_group": "Pnnm", "property": "point defect", "of": {"defect": "N on S's site", "site": ["S", "2a", 0, 0, 0]}, "method": {"name": "r²SCAN supercell at one k-point, searched from several starting structures in PBEsol, relaxed in VASP, given its energies by single points in our DFT code, corrected for its size, and set against HSE06's band edges", "program": "VASP 6.6.1 for the supercells' structures, with our DFT code for their energies, our DFT code for the band edges and the permittivity, and pydefect 0.10.1 for the correction", "known_error": "This sort of defect wasn't checked systematically, but donors' levels deeper than 0.1 eV were 0.4 eV from measured ones on average, and anion vacancies' 0.6 eV; formation energies were 0.5 eV off for Schottky and Frenkel pairs, nearly all in halides, and a like calculation of neutral oxygen vacancies was 0.8 eV off. All those tests but the oxygen vacancies' had VASP's energies for the supercells, and not our DFT code's. The cells weren't relaxed again in our DFT code, which would usually change the energies only slightly."}, "notes": ["N₂ is taken as no richer than at 1000 K and 1 bar, and all else is at 0 K.", "Only the nearest neighbours are listed, so longer bonds may be left out.", "The remaining notes are on the crystal's structure and ground state.", "The gap in r²SCAN is typically 20 to 30% too narrow, by our tests."], "values": {"host_band_gap_eV": 2.13, "stable_charges": null, "transition_levels": [{"charges": "+3/+2", "above_valence_band_eV": null, "below_conduction_band_eV": null}, {"charges": "+2/+1", "above_valence_band_eV": null, "below_conduction_band_eV": null}, {"charges": "+1/-1", "above_valence_band_eV": null, "below_conduction_band_eV": null}], "formation_energy_with_fermi_level_at_valence_band_top_eV": {"+3": null, "+2": null, "+1": null, "0": 2.84, "-1": 3.45}, "formation_energy_with_fermi_level_in_mid_gap_eV": null, "growth_for_these_energies": {"favours_the_defect": "most", "chemical_potentials_from_elements_at_0_K_eV": {"N": -1.03, "S": -2.11}, "in_equilibrium_with": ["the phases into which the crystal would decompose, in its place", "N₂ gas at 1000 K and 1 bar", "solid YN from the Materials Project", "solid Y₃NS₃ (structure by analogy)"]}, "opposite_growth": {"chemical_potentials_from_elements_at_0_K_eV": {"N": -2.1, "S": -2.83}, "in_equilibrium_with": ["the phases into which the crystal would decompose, in its place", "solid YN from the Materials Project", "solid Y₃NS₃ (structure by analogy)", "solid Y₅S₆ from Alexandria"], "adds_to_formation_energy_eV": 0.36}, "unpaired_electrons": {"+3": null, "+2": null, "+1": null, "-1": 0}}, "structure": {"cell": {"a": 6.567, "b": 14.654, "c": 3.807}, "sites": [["Y", "4g", 0.213, 0.4366, 0], ["Y", "4g", 0.2849, 0.1552, 0], ["N", "4g", 0.1231, 0.5835, 0], ["S", "2a", 0, 0, 0], ["S", "4g", 0.2974, 0.7972, 0]], "relaxed_in": "r²SCAN", "starting_structure": "a calculated one from the Materials Project"}, "ground_state": {"method": "r²SCAN", "program": "our DFT code", "energy_above_hull_meV_per_atom": 42, "magnetic_order": "none"}, "notes_on_the_results": {"notes": ["Charges from +3 to −1 were calculated, in a supercell of 72 atoms whose images lie 10.1 Å apart. There, at one mean-value k-point, away from Γ, VASP relaxed 18 defect structures with PBEsol, and then, with r²SCAN, the best at each charge that the defect held. A relaxation stops, often at its first step in the second functional, once it is predicted to gain under 4 meV more in the first or 8 meV in the second, and that gain is counted. One that runs out of steps may have up to 50 meV left. The size correction (after Kumagai and Oba) uses a static permittivity of 14.9 to 16.5 by axis. Of two sites it is on the one that is lowest at a charge of −1, by 0.04 eV in PBEsol. Its other charges were started only there, and on another site its levels may differ.", "Aligned by the mean electrostatic potential, HSE06's valence-band top lies 0.49 eV below r²SCAN's, and its conduction-band bottom 0.13 eV above r²SCAN's, whose gap is 1.51 eV with the supercell's settings. Unless it is said below, a deep level stays put while those edges move, so its depth changes by that edge's shift.", "The formation energies and levels are from single points in our DFT code with r²SCAN, at the same k-point, on the structures that VASP relaxed: the perfect cell's and the defect's at charges of +3, +2, +1, 0 and −1, and also as the trapped hole distorts it. The elements' energies are our DFT code's too, as the chemical potentials are. The structures, the spins, the orbitals that decide which states count and the relaxation that follows a capture are VASP's. So are r²SCAN's own gap and band edges above.", "At a charge of −1, it has 6 Y at 2.61 Å and 4 N at 3.27 Å, where S had 6 Y at 2.84 to 2.94 Å and 4 N at 3.35 Å. At a charge of +1, it has 5 Y at 2.29 to 2.67 Å and 4 N at 3.20 to 3.41 Å, where S had 6 Y at 2.84 to 2.94 Å and 4 N at 3.35 Å (of which 1 Y is now 3.18 Å away), and one N atom has moved 1.6 Å towards the defect's site, and two N have formed a bond of 1.49 Å. At a charge of +2, with one unpaired electron and 78% of the atoms' spin on two N, it has 5 Y at 2.26 to 2.76 Å and 4 N at 3.12 to 3.49 Å, where S had 6 Y at 2.84 to 2.94 Å and 4 N at 3.35 Å (of which 1 Y is now 3.33 Å away), and lies 0.3 Å off the site, and one N atom has moved 1.2 Å towards the defect's site, and two N have formed a bond of 1.37 Å. At a charge of +3, it has 5 Y at 2.23 to 2.77 Å and 4 N at 3.10 to 3.53 Å, where S had 6 Y at 2.84 to 2.94 Å and 4 N at 3.35 Å (of which 1 Y is now 3.40 Å away), and lies 0.4 Å off the site, and one N atom has moved 1.1 Å towards the defect's site, and two N have formed a bond of 1.28 Å.", "These energies put the crystal 20 meV per atom above its competing phases of other formulas, which is within the functional's error, so it is taken as level with them, which narrows the chemical potentials' range or fixes them.", "The following capture's numbers are only for information, and aren't settled, since its level may in truth be shallow. At a charge of 0 the defect can capture an electron from the conduction-band bottom, which frees 1.52 eV. The atoms then move, by 1.5 amu^½ Å in mass-weighted distance, and give 0.29 eV to phonons, so the emission peaks at 1.23 eV. Of that relaxation, 0.16 eV is the correction for the cell's size, mostly for the ions' polarisation beyond it. The motion and its forces are only those within the cell. By the forces that set off that motion, the phonons' mean energy is 43 meV, and so the Huang–Rhys factor is 6.7. That makes the band 0.26 eV wide at half its height in the cold, and 0.32 eV at 300 K. The two states' parabolas cross 1.3 eV up, which is the classical barrier to capture without light. Any error in HSE06's gap passes into these energies. This capture is at the level (0/−1), 0.61 eV above the valence-band top and 1.52 eV below the conduction-band bottom. That isn't among the levels above, since the state at a charge of 0 didn't come out stable. In that state, with one unpaired electron and 31% of the atoms' spin on one N, it has 6 Y at 2.60 to 2.68 Å and 4 N at 3.25 to 3.28 Å, where S had 6 Y at 2.84 to 2.94 Å and 4 N at 3.35 Å.", "With two or more holes, this defect may have a lower structure than the search found, since the atoms around it can then bond or move in more ways than were tried. So the values that this is likeliest to change aren't given, and the others are for the structures that were found.", "The remaining notes are on the crystal's structure and ground state.", "The crystal lies 42 meV per atom above another structure of this formula, one from the Materials Project in space group C2/m."]}, "run_times": {"this_property": ["Our DFT code, r²SCAN single point (18 atoms, 24 k-points): 20 s on 4 vCPUs (Intel Xeon).", "Our DFT code, HSE06 single point with band energies (18 atoms, 40 k-points, bands at 3 k-points): 3.3 min on 16 vCPUs (Intel Xeon).", "Our DFT code, r²SCAN single point with band energies (18 atoms, 64 k-points, bands at 4 k-points): 29 s on 4 vCPUs (Intel Xeon).", "Our DFT code, r²SCAN DFPT Γ-point phonons, permittivity and Born charges with their ground state (18 atoms, 40 k-points, further k-points of its own for the field's response): 53 s on 16 vCPUs (Intel Xeon).", "pydefect, finite-size charge corrections, 27 runs: 2 to 6 s each on 4 vCPUs (AMD EPYC), summing to 71 s.", "Our DFT code, r²SCAN single point, 7 runs (72 atoms, 1 k-point): from 32 s (charged cell) to 2.4 min (spin-polarised, charged cell) on 4 vCPUs (Intel Xeon), summing to 7.8 min.", "Our DFT code, r²SCAN single point with band energies (18 atoms, 64 k-points, bands at 14 k-points): 47 s on 4 vCPUs (Intel Xeon).", "Its runs, timed or not, include those on the perfect crystal, and any on an element, but not those behind its hull of competing phases."]}}